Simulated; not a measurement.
{"formula": "MnTiO3", "space_group": "R-3", "property": "the optical frequencies, with the atoms that move in each", "method": {"name": "lattice dynamics at Γ, starting from the crystal as relaxed in B3LYP", "program": "our DFT code", "run_in": "B3LYP", "as_run": ["Our DFT code calculated the vibrations at Γ by perturbation theory in B3LYP, for the relaxed crystal, in its magnetic order. The force constants come from a coarser k-mesh than usual, on which soft polar vibrations come out too soft."], "in_general": "The harmonic frequencies at the zone centre of the primitive cell are calculated in the ground state's own method and magnetic order, for a metal or an insulator. They leave out the longitudinal shift, anharmonicity and the rest of the zone, so they can't show that a crystal is stable. Against 15 or more crystals' measurements, r²SCAN's and HSE06's highest frequency was typically 2 or 3% off, more if soft. Our DFT code gives the force constants, or VASP the forces on displaced atoms, from which our own scripts take them. The scripts impose the crystal's symmetry and the acoustic sum rule, and find the modes."}, "notes": ["Our DFT code calculated the vibrations at Γ by perturbation theory in B3LYP, for the relaxed crystal, in its magnetic order. The force constants come from a coarser k-mesh than usual, on which soft polar vibrations come out too soft."], "values": {"lowest_optical_vibration_at_Γ_in_cm⁻¹": 153, "highest_vibration_at_Γ_without_the_longitudinal_shift_in_cm⁻¹": 684}, "structure": {"cell": {"a": 5.157, "c": 14.444}, "sites": [["Mn", "6c", 0, 0, 0.141], ["Ti", "6c", 0, 0, 0.3533], ["O", "18f", 0.0125, 0.376, 0.9232]], "relaxed_in": "B3LYP", "starting_structure": "a measured one from the Crystallography Open Database"}, "notes_on_the_results": {"notes": ["Optical vibrations at Γ in cm⁻¹, each with the element that has the largest share of its kinetic energy: 153 (90% Mn), 185 (×2, 89% Mn), 194 (×2, 58% Mn), 205 (56% Mn), 235 (89% Ti), 260 (×2, 90% O), 268 (×2, 69% O), 315 (×2, 52% O), 358 (100% O), 371 (79% O), 399 (×2, 90% O), 459 (100% O), 464 (×2, 65% O), 471 (55% O), 497 (×2, 87% O), 582 (×2, 86% O), 683 (94% O), 684 (98% O). In a polar crystal these are the transverse frequencies.", "Each element's frequency in cm⁻¹, if one of its atoms moved in every primitive cell, all in step, with the other atoms held, as a root mean square over sites and directions: Mn 183, Ti 337 and O 435. The root mean square of all the frequencies at Γ, with the three acoustic ones as zero, is 378 cm⁻¹."]}, "run_times": {"this_calculation": ["Our DFT code, B3LYP DFPT Γ-point phonons with their ground state (10 atoms, 50 k-points, spin-polarised): 17 min on 16 vCPUs (Intel Xeon)."]}}